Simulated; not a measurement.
{"formula": "FrCrMo2O8", "space_group": "P-3m1", "property": "altermagnetism and spin splitting", "method": {"name": "r²SCAN+U (U = 1 eV on Cr and 2.7 eV on Mo)", "program": "dft", "known_error": "Its classing of a given order agreed with a second analysis for all 137 antiferromagnets in our tests, so it is as sure as the calculated order and structure."}, "notes": ["These values belong to the calculated collinear order, which may well not be the real one, and another order would have others.", "The values leave out spin–orbit coupling.", "The remaining notes are on the crystal's structure and ground state.", "Nearly all the compounds of Fr from which the hull is built are copies of like elements' compounds, so a missing competing phase is likelier than usual.", "In our tests on oxides, the gap in r²SCAN with a U missed measured ones by 0.5 eV on average, and was about as often too wide as too narrow.", "r²SCAN+U can choose the wrong magnetic order, or give one to a crystal that really has none."], "values": {"is_altermagnet": false, "largest_spin_moment_within_a_sphere_μB": 2.37}, "structure": {"cell": {"a": 5.686, "c": 8.285}, "sites": [["Fr", "1a", 0, 0, 0], ["Cr", "1b", 0, 0, 0.5], ["Mo", "2d", "1/3", "2/3", 0.2967], ["O", "2d", "1/3", "2/3", 0.0884], ["O", "6i", 0.1614, 0.8386, 0.3617]], "relaxed_in": "r²SCAN+U (U = 1 eV on Cr and 2.7 eV on Mo)", "starting_structure": "a guess, made by putting other elements into another crystal's structure, with its cell estimated from like compounds, by learned potentials and a fit to DFT's volumes"}, "ground_state": {"method": "r²SCAN+U", "program": "dft", "energy_above_hull_meV_per_atom": 0, "magnetic_order": "antiferromagnetic"}, "notes_on_the_results": {"notes": ["In the calculated order, spins are opposed in 2/3 of the Cr–Cr pairs at 5.69 Å. The real crystal's pattern can be another.", "It isn't an altermagnet, since a translation takes one spin's atoms to the other's, which makes the two spins' bands the same at every k-point. None of the orders that were searched is one."]}}